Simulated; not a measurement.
{"title": "HCl(g) → Cl* + H*, at the two atoms of one dimer (bare As and bare As) on InAs(001)-β2(2×4)", "sort": "dissociative adsorption", "process": "epitaxy on InAs from the vapour, or its doping, pretreatment or contamination", "equation": "HCl(g) → Cl* + H*", "surface": "InAs(001)-β2(2×4): two As dimers on top and one in a trench. It is clean. The site is the two atoms of one dimer (As and As), which are bare. That dimer is a top one. In the equation, * marks a group on the surface.", "molecules": ["hydrogen chloride"], "series": [{"series": "dissociative adsorption, as the crystal changes (reaction: HCl(g) → Cl* + H*; face: (001)-β2(2×4); cover of the other sites: none; at the two atoms of one dimer (bare As and bare As))", "what_changes": "the crystal", "here": "InAs"}, {"series": "dissociative adsorption, as the reaction changes (crystal: InAs; face: (001)-β2(2×4); cover of the other sites: none; at the two atoms of one dimer (bare As and bare As))", "what_changes": "the reaction", "here": "HCl(g) → Cl* + H*"}, {"series": "dissociative adsorption, as the face changes (reaction: HCl(g) → Cl* + H*; crystal: InAs; cover of the other sites: none)", "what_changes": "the face", "here": "(001)-β2(2×4), at the two atoms of one dimer (bare As and bare As)"}], "method": {"slab": "The slab has 7 atomic layers, and was built at the bulk's r²SCAN+rVV10 lattice constants. Its lowest two layers are held, as is the underside's ending of H on three dangling bonds in four. The top's reconstruction and cover were chosen, and weren't tested against others. For this record DFT relaxed all but the 56 held atoms of the slab's 124 (In₄₄As₅₆H₂₄), in a periodic cell of 17.20 by 17.20 Å at 90° (2.96 nm²) that is 27.5 Å high.", "dft": "Plane-wave PAW DFT in our DFT code, with a cutoff of 510 eV (around which the plane waves fade out), the single k-point (0.25, 0.25), Gaussian smearing of 0.02 eV and a dipole correction. Each gas is one molecule in a box, at the same cutoff. Structures were converged on r²SCAN+rVV10's own forces, to 0.03 eV/Å unless a doubt says otherwise, by our optimiser, in which a learned potential only chooses the next point. Each energy is then a single point with a search for lower electronic states, magnetic ones included. The values in HSE06-D3(BJ), rev-vdW-DF2 and RPBE are such single points on r²SCAN+rVV10's structures, and not those methods' own minima or saddles. RPBE has no dispersion term, so can put a state that dispersion binds, as it does a large adsorbed molecule, far too high.", "search": "Paths were searched with the potential PET-MAD (PET-MAD-S 1.6, learned from r²SCAN without spin), with D3(BJ) added. From 2 choices of reacting atoms it relaxed 112 poses with the bonds half made, tried to climb from 18 of them to saddles, and drove the bonds from 10 other starts, and found 19 paths, repeats included. 2 of the lowest paths were then tried in DFT. The record gives one that runs downhill from the gas if there is one, and otherwise the lowest, preferring those without side reactions. Each saddle has a negative curvature in DFT, and was followed down on both sides. A lower path, or another reaction altogether, may exist. Any barrier between the gas and the path's start wasn't searched for in DFT.", "zero_point_terms": "They are harmonic, from the vibrations of 8 atoms at and around the reacting bonds, with all the others held. Each is for r²SCAN+rVV10's own states, and needn't suit a method whose value is between others.", "warnings": "The optimiser's points go through the program's interface for dynamics, which can warn of a trajectory's energy whenever the search jumps to an unrelated structure. A real change of electronic state at a given structure shows against its single point, and is then listed as a doubt."}, "known_errors": ["This sort of step missed our check against measurements. Against 3 measured activation energies of hydrides' and HCl's sticking on Si(001) and Ge(001), with zero-point terms added and the lowest of our mechanisms for each, r²SCAN+rVV10 was off by 0.33 eV on average (98% of their mean size), and too low in each. On the same structures the error was 0.26 eV (77%) in HSE06-D3(BJ), 0.21 eV (62%) in rev-vdW-DF2, 0.19 eV (57%) in RPBE. An apparent activation energy of sticking is only a rough measure of the saddle's energy from the gas.", "In 94 random steps of this kind, a second search with two to four times the tries found a path more than 0.1 eV lower, or one with no barrier, in 6, where barriers averaged 1.0 eV. Six slower ones hadn't ended, and neither search can find a mechanism that wasn't among its routes.", "On our structures, mostly of non-metals, VASP's single points repeated 133 of r²SCAN+rVV10's barriers to 0.008 eV on average (1% of their mean size), and 159 reaction energies to 0.012 eV (1%). A finer k-mesh moved such values by under 0.01 eV on average (under 1%), and by 0.17 eV at most.", "Energies are electronic ones, extrapolated to no smearing, with no zero-point, thermal or entropy terms and no spin–orbit coupling. They hold for this slab and coverage, and the slab's size wasn't varied for this case."], "reacting_bonds": {"site_and_mechanism": "Cl goes to a surface As atom and H to the other", "bonds_to_form": ["Cl125–As4", "H126–As6"], "bonds_to_break": ["Cl125–H126"], "bonds_free_to_break_or_stay": ["As4–As6"]}, "outcome": "One saddle was found on the path.", "values": [{"quantity": "barrier", "definition": "The energy of the saddle less that of the adsorbed complex. The path itself starts 0.17 eV above the latter, and no barrier between those two was calculated.", "eV": {"r²SCAN+rVV10": 1.05, "HSE06-D3(BJ)": 1.11, "rev-vdW-DF2": 0.85, "RPBE": 0.96}, "agreement": "The slab's 3 methods with dispersion span 0.26 eV, or 25% of r²SCAN+rVV10's value.", "zero_point_term_to_add_eV": {"r²SCAN+rVV10": -0.04}}, {"quantity": "saddle's energy from the gas", "definition": "The energy of the saddle less that of the reactants apart. It's negative where the saddle lies below the gas's level.", "eV": {"r²SCAN+rVV10": 0.69, "HSE06-D3(BJ)": 0.73, "rev-vdW-DF2": 0.59, "RPBE": 0.99}, "agreement": "The slab's 3 methods with dispersion agree on the sign, and span 0.14 eV, or 20% of r²SCAN+rVV10's value. RPBE, without dispersion, has the same sign as r²SCAN+rVV10.", "zero_point_term_to_add_eV": {"r²SCAN+rVV10": -0.01}}, {"quantity": "reverse barrier", "definition": "The energy of the saddle less that of the path's end.", "eV": {"r²SCAN+rVV10": 0.2, "HSE06-D3(BJ)": 0.22, "rev-vdW-DF2": 0.26, "RPBE": 0.29}, "agreement": "The slab's 3 methods with dispersion span 0.06 eV, or 30% of r²SCAN+rVV10's value.", "zero_point_term_to_add_eV": {"r²SCAN+rVV10": -0.04}}, {"quantity": "adsorption energy", "definition": "The energy of the adsorbed complex less that of the reactants apart. It's negative where the gas binds, before it reacts. Only places near the reacting sites were searched.", "eV": {"r²SCAN+rVV10": -0.35, "HSE06-D3(BJ)": -0.38, "rev-vdW-DF2": -0.27, "RPBE": 0.03}, "agreement": "The slab's 3 methods with dispersion agree on the sign, and span 0.11 eV, or 31% of r²SCAN+rVV10's value.", "zero_point_term_to_add_eV": {"r²SCAN+rVV10": 0.04}}, {"quantity": "reaction energy", "definition": "The energy of the path's end less that of the reactants apart. It's negative where the step releases energy. The product is the minimum in which this path ends, and may not be the lowest.", "eV": {"r²SCAN+rVV10": 0.5, "HSE06-D3(BJ)": 0.51, "rev-vdW-DF2": 0.33, "RPBE": 0.7}, "agreement": "The slab's 3 methods with dispersion agree on the sign, and span 0.18 eV, or 36% of r²SCAN+rVV10's value. RPBE, without dispersion, has the same sign as r²SCAN+rVV10.", "zero_point_term_to_add_eV": {"r²SCAN+rVV10": 0.04}}, {"quantity": "reaction energy to the lowest product found", "definition": "The same equation's energy, to the lowest product of a separate search over sites and conformers, which was built by rule and relaxed by DFT. No path to that product was calculated. This case's series take this value. Its route or site, before it relaxed: Cl goes to a surface As atom and H to the other. In it As4 is bonded to Cl125, In14 and In13; As6 is bonded to H126, In17 and In16; Cl125 is bonded to As4; H126 is bonded to As6.", "eV": {"r²SCAN+rVV10": -0.44, "HSE06-D3(BJ)": -0.48, "rev-vdW-DF2": -0.34, "RPBE": 0.08}, "agreement": "The slab's 3 methods with dispersion agree on the sign, and span 0.14 eV, or 32% of r²SCAN+rVV10's value. RPBE, without dispersion, has the opposite sign to r²SCAN+rVV10."}], "rate_constants": {"about": "log₁₀ of rates in s⁻¹ over one saddle at one site, by harmonic transition-state theory. Each takes its method's energies, and r²SCAN+rVV10's quantum vibrations of the atoms that the zero-point terms cover, with those under 50 cm⁻¹ raised to that. The spread is that of the methods with dispersion. It isn't the whole error, since tunnelling, other paths, anharmonic motion and the other atoms' entropy are left out. None is given where a barrier is too low for the theory, or from a molecule that the method binds by under 3kT. They haven't been checked against measurements, and aren't rates of growth or etching.", "tables": [{"of": "From the gas over the saddle. It's for a free site and an ideal gas at 1 Torr, and holds while adsorbed molecules mostly desorb again. None is given where they would mostly fill the site.", "rates": [{"celsius": 400, "log10_per_second": {"r²SCAN+rVV10": -2.0, "HSE06-D3(BJ)": -2.3, "rev-vdW-DF2": -1.2, "RPBE": -4.2}, "spread_in_decades": 1.1}, {"celsius": 550, "log10_per_second": {"r²SCAN+rVV10": -1.0, "HSE06-D3(BJ)": -1.2, "rev-vdW-DF2": -0.3, "RPBE": -2.8}, "spread_in_decades": 0.9}, {"celsius": 700, "log10_per_second": {"r²SCAN+rVV10": -0.3, "HSE06-D3(BJ)": -0.5, "rev-vdW-DF2": 0.3, "RPBE": -1.8}, "spread_in_decades": 0.8}]}, {"of": "From the adsorbed complex over the saddle. The molecule can desorb instead, so this doesn't rank gases by how readily they react.", "rates": [{"celsius": 400, "log10_per_second": {"r²SCAN+rVV10": 4.6, "HSE06-D3(BJ)": 4.2, "rev-vdW-DF2": 6.1, "RPBE": null}, "spread_in_decades": 1.9}, {"celsius": 550, "log10_per_second": {"r²SCAN+rVV10": 6.0, "HSE06-D3(BJ)": 5.6, "rev-vdW-DF2": 7.2, "RPBE": null}, "spread_in_decades": 1.6}, {"celsius": 700, "log10_per_second": {"r²SCAN+rVV10": 6.9, "HSE06-D3(BJ)": 6.6, "rev-vdW-DF2": null, "RPBE": null}}]}, {"of": "Backwards from the path's end over the saddle.", "rates": [{"celsius": 400, "log10_per_second": {"r²SCAN+rVV10": 11.4, "HSE06-D3(BJ)": 11.2, "rev-vdW-DF2": 10.9, "RPBE": 10.7}, "spread_in_decades": 0.5}, {"celsius": 550, "log10_per_second": {"r²SCAN+rVV10": 11.6, "HSE06-D3(BJ)": 11.5, "rev-vdW-DF2": 11.2, "RPBE": 11.1}, "spread_in_decades": 0.4}, {"celsius": 700, "log10_per_second": {"r²SCAN+rVV10": 11.8, "HSE06-D3(BJ)": 11.7, "rev-vdW-DF2": 11.5, "RPBE": 11.3}, "spread_in_decades": 0.3}]}]}, "states": {"about": "All of these are r²SCAN+rVV10's, unless a key names another method. An atom's number is its place in the cell, and a bonded neighbour is any atom within about 1.3 times the sum of the covalent radii, which at a saddle can be a mere contact. Energies count from the surface before the step, with any arriving gas far away. An imaginary wavenumber is from DFT's curvature along a direction that the optimiser's model gave, so its size is a lower limit. Stiff vibrations are the harmonic ones above 1300 cm⁻¹, of the atoms around the reacting bonds alone. Bader's charges are left out where their basins were doubtful, and on a slab with covalent bonds between like atoms, where their signs can mislead. Löwdin's are on another scale, and are too positive by the electrons that their orbitals miss, as their mean shows. A slab's gap and edges are those of the whole thin slab at its k-points, surface states and underside included, so they aren't the material's own. Those points omit Γ, so they can overstate even the slab's gap, and serve only to compare states. Where a molecule has no bound empty level, its LUMO is a state of its box. The dipole is the whole cell's, and is positive where its positive end is on top.", "in_order": [{"state": "the surface before the step", "is": "a minimum", "lengths_Å": {"As4–As6": 2.48}, "bonded_neighbours_Å": {"As4": "As6 2.48, In14 2.59, In13 2.71", "As6": "As4 2.48, In17 2.59, In16 2.72"}, "loewdin_charges_e": {"As4": -0.12, "As6": -0.12, "mean of all atoms": 0.03}, "gap_eV": {"r²SCAN+rVV10": 1.1, "HSE06-D3(BJ)": 1.47}, "band_edges_from_the_vacuum_eV": {"r²SCAN+rVV10": {"highest_filled": -5.26, "lowest_empty": -4.15}, "HSE06-D3(BJ)": {"highest_filled": -5.45, "lowest_empty": -3.98}}, "dipole_e_Å": -0.65}, {"state": "the arriving gas", "is": "a molecule of HCl", "lengths_Å": {"Cl125–H126": 1.28}, "stiff_vibrations_per_cm": [2974], "bonded_neighbours_Å": {"Cl125": "H126 1.28", "H126": "Cl125 1.28"}, "loewdin_charges_e": {"Cl125": -0.19, "H126": 0.28, "mean of all atoms": 0.05}, "homo_lumo_gap_eV": {"r²SCAN+rVV10": 7.77, "HSE06-D3(BJ)": 8.29}}, {"state": "the adsorbed complex", "is": "a minimum off the path, the lowest that was found with the gas whole, which may lie at another site", "energy_eV": -0.35, "lengths_Å": {"Cl125–H126": 1.29, "Cl125–In17": 3.02, "H126–In17": 3.03}, "stiff_vibrations_per_cm": [2803], "bonded_neighbours_Å": {"In17": "As6 2.60, As31 2.61, As35 2.65, Cl125 3.02", "Cl125": "H126 1.29, In17 3.02", "H126": "Cl125 1.29"}, "loewdin_charges_e": {"In17": 0.34, "Cl125": -0.09, "H126": 0.27, "mean of all atoms": 0.03}, "gap_eV": {"r²SCAN+rVV10": 1.11, "HSE06-D3(BJ)": 1.48}, "dipole_e_Å": -0.52, "other_bonds_since_the_reactants": "In17–Cl125 formed"}, {"state": "the path's start", "is": "a minimum", "energy_eV": -0.18, "lengths_Å": {"Cl125–As4": 4.09, "H126–As6": 2.45, "Cl125–H126": 1.3, "As4–As6": 2.48}}, {"state": "the saddle", "is": "a saddle", "energy_eV": 0.69, "lengths_Å": {"Cl125–As4": 3.26, "H126–As6": 1.54, "Cl125–H126": 2.1, "As4–As6": 2.46}, "angles_deg": {"H126–Cl125–As4": 62, "As6–As4–Cl125": 66, "Cl125–H126–As6": 120, "As4–As6–H126": 92}, "imaginary_wavenumber_per_cm": 494, "stiff_vibrations_per_cm": [1906], "bonded_neighbours_Å": {"As4": "As6 2.46, In14 2.60, In13 2.72", "As6": "H126 1.54, As4 2.46, In17 2.63, In16 2.72", "Cl125": "none", "H126": "As6 1.54"}, "loewdin_charges_e": {"As4": -0.01, "As6": 0.07, "Cl125": -0.53, "H126": 0.12, "mean of all atoms": 0.03}, "gap_eV": {"r²SCAN+rVV10": 1.08, "HSE06-D3(BJ)": 1.45}, "dipole_e_Å": -1.21}, {"state": "the path's end", "is": "a minimum", "energy_eV": 0.5, "lengths_Å": {"Cl125–As4": 2.4, "H126–As6": 1.51, "Cl125–H126": 3.11, "As4–As6": 2.48}, "stiff_vibrations_per_cm": [2215], "bonded_neighbours_Å": {"As4": "Cl125 2.40, As6 2.48, In13 2.77, In14 2.86", "As6": "H126 1.51, As4 2.48, In17 2.65, In16 2.72", "Cl125": "As4 2.40", "H126": "As6 1.51"}, "loewdin_charges_e": {"As4": 0.17, "As6": 0.07, "Cl125": -0.38, "H126": 0.07, "mean of all atoms": 0.03}, "gap_eV": {"r²SCAN+rVV10": 1.09, "HSE06-D3(BJ)": 1.42}, "dipole_e_Å": -0.86}]}, "structures": {"about": "Positions in Å of the reacting groups and the atoms that hold them, with the vacuum along +z. The slab is periodic in its plane, so two bonded atoms may be printed a cell apart. The minima and saddles are r²SCAN+rVV10's.", "the path's start": "As4 8.65 7.34 16.24; As6 8.65 9.82 16.21; In13 6.55 6.69 14.66; In14 10.19 6.60 14.31; In16 6.54 10.51 14.65; In17 10.23 10.59 14.31; Cl125 6.75 9.24 19.32; H126 7.55 9.65 18.39", "the saddle": "As4 8.63 7.28 16.29; As6 8.60 9.71 15.93; In13 6.52 6.68 14.70; In14 10.19 6.57 14.33; In16 6.37 10.52 14.58; In17 10.44 10.63 14.29; Cl125 6.69 8.93 18.34; H126 8.26 9.98 17.41", "the path's end": "As4 8.35 7.55 16.66; As6 8.53 9.88 15.85; In13 6.49 6.75 14.77; In14 10.02 6.48 14.60; In16 6.25 10.61 14.57; In17 10.45 10.55 14.14; Cl125 6.90 8.38 18.39; H126 8.77 10.55 17.17"}, "run_times": ["relaxations with the learned potential PET-MAD and D3(BJ) (124 atoms): 26 s on 8 vCPUs (AMD EPYC).", "search for the step's paths with the learned potential PET-MAD and D3(BJ) (126 atoms): 1,628 s on 16 vCPUs (Intel Xeon).", "r²SCAN+rVV10 relaxation in our DFT code, with the learned potential PET-MAD choosing the steps, 11 runs (124 to 126 atoms): 107 to 1,858 s each on 16 vCPUs (AMD EPYC, Intel Xeon).", "r²SCAN+rVV10 single point in our DFT code, with a search for lower electronic states, 14 runs (124 to 126 atoms): 218 to 1,469 s each on 16 vCPUs (AMD EPYC, Intel Xeon).", "r²SCAN+rVV10 relaxation of a molecule in our DFT code, with the learned potential PET-MAD choosing the steps (2 atoms): 14 s on 8 vCPUs (AMD EPYC).", "r²SCAN+rVV10 single point of a molecule in our DFT code, with a search for lower electronic states (2 atoms): 17 s on 8 vCPUs (AMD EPYC).", "r²SCAN+rVV10 search for saddles and their ends in our DFT code, with the learned potential PET-MAD choosing the steps (126 atoms): 1,640 s on 16 vCPUs (Intel Xeon).", "search for the lowest product with the learned potential PET-MAD and D3(BJ) (126 atoms): 211 s on 16 vCPUs (Intel Xeon).", "rev-vdW-DF2 single point in our DFT code, with a search for lower electronic states, 2 runs (124 to 126 atoms): 139 to 143 s each on 16 vCPUs (AMD EPYC).", "RPBE single point in our DFT code, with a search for lower electronic states, 2 runs (124 to 126 atoms): 146 to 707 s each on 16 vCPUs (AMD EPYC, Intel Xeon).", "HSE06-D3(BJ) single point in our DFT code, with a search for lower electronic states (126 atoms): 50 s on one H100.", "rev-vdW-DF2 single point of a molecule in our DFT code, with a search for lower electronic states (2 atoms): 9 s on 8 vCPUs (AMD EPYC).", "RPBE single point of a molecule in our DFT code, with a search for lower electronic states (2 atoms): 5 s on 8 vCPUs (AMD EPYC).", "HSE06-D3(BJ) single point of a molecule in our DFT code, with a search for lower electronic states (2 atoms): 9 s on 8 vCPUs (AMD EPYC).", "HSE06-D3(BJ) single point in our DFT code, with a search for lower electronic states (124 atoms): 46 s on one H200.", "rev-vdW-DF2 single points on 3 structures in our DFT code, with a search for lower electronic states (126 atoms): 992 s on 16 vCPUs (Intel Xeon).", "RPBE single points on 3 structures in our DFT code, with a search for lower electronic states (126 atoms): 1,103 s on 16 vCPUs (Intel Xeon).", "HSE06-D3(BJ) single points on 3 structures in our DFT code, with a search for lower electronic states (126 atoms): 130 s on one H100.", "r²SCAN+rVV10 force constants by finite differences in our DFT code, 4 runs (124 to 126 atoms): 924 to 3,807 s each on 16 vCPUs (AMD EPYC, Intel Xeon).", "r²SCAN+rVV10 force constants by finite differences in our DFT code (2 atoms): 20 s on 8 vCPUs (AMD EPYC)."]}